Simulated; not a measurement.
{"formula": "Ti3PdC", "space_group": "Imma", "property": "orbital make-up of the electronic states", "method": {"name": "r²SCAN, with Löwdin's projections of the states", "program": "our DFT code", "known_error": "In our tests on 61 crystals, our DFT code and VASP agreed within 0.05 eV on a centre and 1 point on a share nine times in ten, but another choice of orbitals often changes a share by 10 to 60% of itself, and typically moves a centre by 0.1 eV, or by 0.3 for an early metal's d and 0.7 for a metal's p."}, "notes": ["Our DFT code projects the states on free atoms' orbitals, made orthogonal by Löwdin's method, and our own script averages over energy, so counts and shares are approximate.", "A shell's centre is the mean energy of the middle 80% of its filled states, over all its element's atoms, and its marks are the means around their 10% and 90% points. Its count includes its share of the bonds, so a formally empty shell has one too.", "Energies are from the Fermi level, and states are counted down to −12 eV, or −17 for Ti 3d and C 2p. A shell may have gaps between its marks, so its centre is a mean and needn't be a level. Weight in a distant band can pull a mark far out, and the centre too.", "Densities of states are of both spins, and are converged to about 5%, except beside narrow peaks and in dips. Those at the Fermi level are averaged over about 0.1 eV, so beside a steep edge they take in its tail.", "The rest of the states lies in shells that aren't named, such as most elements' outer s, or in no orbital, as between the atoms. Most metals' empty p shells aren't projected on, so their neighbours' counts and shares take in part of that weight."], "structure": {"cell": {"a": 5.925, "b": 8.234, "c": 5.827}, "sites": [["Ti", "4e", 0, 0.25, 0.0814], ["Ti", "8g", 0.25, 0.5427, 0.25], ["Pd", "4e", 0, 0.25, 0.5079], ["C", "4a", 0, 0, 0]], "relaxed_in": "r²SCAN", "starting_structure": "a calculated one from the Open Quantum Materials Database"}, "values": {"filled_shells": {"Ti 3d": {"electrons_per_atom": 2.8, "centre_eV": -2.15, "lower_mark_eV": -5.3, "upper_mark_eV": -0.5}, "Pd 4d": {"electrons_per_atom": 9.1, "centre_eV": -3.89, "lower_mark_eV": -4.5, "upper_mark_eV": -3.0}, "C 2p": {"electrons_per_atom": 3.5, "centre_eV": -3.6, "lower_mark_eV": -5.2, "upper_mark_eV": -2.2}}, "states_at_the_fermi_level_per_eV_per_atom": 0.41, "mean_states_per_eV_per_atom_in_ranges_from_the_fermi_level": {"−1.5 to 0 eV": 0.72, "−0.3 to 0 eV": 0.38, "0 to 0.3 eV": 0.56, "0 to 1.5 eV": 0.92}, "shares_at_the_fermi_level_percent": {"Ti 3d": 83, "Pd 4d": 6, "C 2p": 2, "the rest": 9}, "states_at_the_fermi_level_per_eV_per_atom_of_its_element": {"Ti 3d": 0.57, "Pd 4d": 0.13, "C 2p": 0.045}}, "ground_state": {"method": "r²SCAN", "program": "our DFT code", "energy_above_hull_meV_per_atom": 0, "magnetic_order": "none"}, "notes_on_the_results": {"notes": ["Within 1.5 eV of the Fermi level the density of states, per eV and atom and averaged over about 0.1 eV, is highest (1.38) at −0.75 eV. It stays above half of that from −1.08 to −0.48 eV. Within 1.5 eV of the Fermi level it is lowest (0.36) at −0.10 eV."]}, "run_times": {"this_property": ["Our DFT code, r²SCAN single point with density of states (10 atoms, 8×8×8 k-mesh, 14×14×14 k-mesh for the density of states): 30 s on 16 vCPUs (Intel Xeon)."]}}